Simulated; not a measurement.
{"formula": "ScRu3Ga2", "space_group": "Cmmm", "property": "magnetic moments under pressure", "method": {"name": "r²SCAN, from cells of slightly less and more volume with the shape and atoms relaxed, at 0 K", "program": "dft", "known_error": "In our tests of r²SCAN on three strongly magnetic metals, the net moment's fall with pressure was within 12% of the measured one in two of them, but three times too small in YFe₂, and in 29 crystals whose d ln m/d ln V was 1 or more, another meta-GGA found no magnetic order in half, and typically differed by a factor of two in the rest."}, "caution": "The crystal's structure or ground state is in some doubt; see the notes after the results.", "structure": {"cell": {"a": 4.29, "b": 12.914, "c": 3.126}, "sites": [["Sc", "2a", 0, 0, 0], ["Ru", "2c", 0.5, 0, 0.5], ["Ru", "4j", 0, 0.1814, 0.5], ["Ga", "4i", 0, 0.3418, 0]], "relaxed_in": "r²SCAN", "starting_structure": "a calculated one from the Alexandria database"}, "values": {"log_moment_slope_with_log_volume": 3.44, "hydrostatic_bulk_modulus_GPa": 187}, "ground_state": {"method": "r²SCAN", "program": "dft", "energy_above_hull_meV_per_atom": 7, "magnetic_order": "ferromagnetic", "kind_of_order_is_decided_in_this_method": false}, "notes_on_the_results": {"notes": ["With 2% less and more volume (steps of 0.02 in ln V), and the shape and atoms relaxed, in the same magnetic order, the pressure changes by +3.92 and −3.56 GPa, which is a bulk modulus of 187 GPa. Each 1% of volume changes a by 0.36%, b by 0.29% and c by 0.35%.", "The integral of the spin density's size, which is 0.15 μB per atom, changes by −6.89% when squeezed and by +6.87% when stretched, so d ln m/d ln V is 3.44. The net moment changes by −0.046 and +0.043 μB per formula unit.", "The remaining notes are on the crystal's structure and ground state.", "The crystal lies 7 meV per atom above another structure of this formula, one built by analogy with a form of HfRu₃Ga₂, in space group P-3m1.", "The magnetic order is undecided, since the lowest states are too close to rank with confidence. DFT often gives a metal weak moments that the real one lacks, so this one's may not be real.", "The ground state leaves out spin–orbit coupling, which is strong on Ru, and can change or remove the moments, and with them the order and any gap."]}, "run_times": {"this_property": ["r²SCAN relaxation in a fixed cell, 6 runs (6 atoms, 960 k-points, spin-polarised): from 13 s (1 step) to 23 s (4 steps) on 16 vCPUs (AMD EPYC), summing to 1.9 min."]}}